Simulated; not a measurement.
{"formula": "Ag8Ga6Sn", "space_group": "R-3", "property": "plasma frequency and Fermi velocity", "method": {"name": "r²SCAN", "program": "The DFT code and BoltzTraP2 26.3.1", "known_error": "In our tests on 28 metals, its plasma frequencies missed the measured ones by 13% in the median and were mostly too high, most of all in the magnets Fe and FeSn, at 1.7 and 2.6 times the measured."}, "notes": ["BoltzTraP2 interpolated the bands from 7526 irreducible k-points. The sums over the Fermi surface are at 300 K, without spin–orbit coupling. The plasma frequency is Drude's, unscreened. All electrons are taken to have one mean free path λ, which isn't calculated. Correlations that make electrons heavier are left out.", "The remaining notes are on the crystal's structure and ground state.", "r²SCAN puts grey tin, the reference for Sn, about 0.1 eV per atom too far below white tin, the metal (against the real difference in Mehl et al., arXiv:2010.07168). So a metal's formation energy can be about 0.1 eV too high for each Sn atom, as our fit to measured intermetallics also finds, with a wide scatter. That changes its energy above the hull only where elemental Sn is a competing phase."], "values": {"plasma_frequency_eV": 5.95, "rms_fermi_velocity_1e5_m_per_s": 8.74, "resistivity_times_mean_free_path_1e-16_ohm_m2": 12.9, "lowest_plasma_frequency_eV": 5.86, "highest_plasma_frequency_eV": 6.11, "resistivity_times_mean_free_path_along_best_axis_1e-16_ohm_m2": 12.6, "resistivity_times_mean_free_path_along_worst_axis_1e-16_ohm_m2": 13.1}, "structure": {"cell": {"a": 8.182, "c": 14.534}, "sites": [["Ag", "6c", 0, 0, 0.2062], ["Ag", "18f", 0.0117, 0.3244, 0.1291], ["Ga", "18f", -0.0007, 0.1964, 0.6326], ["Sn", "3a", 0, 0, 0]], "relaxed_in": "r²SCAN", "starting_structure": "a calculated one from the Alexandria database"}, "ground_state": {"method": "r²SCAN", "program": "dft", "energy_above_hull_meV_per_atom": 104, "magnetic_order": "none"}, "notes_on_the_results": {"notes": ["The plasma frequency is 5.86 eV in the ab plane and 6.11 along c, with a root mean square of 5.95. On their own k-mesh, these sums have 0.33 states per eV and atom at the Fermi level.", "The resistivity times λ is 13.1 × 10⁻¹⁶ Ω m² in the ab plane and 12.6 along c, with a harmonic mean of 12.9."]}, "run_times": {"this_property": ["r²SCAN single point with band energies, 24 runs (15 atoms, 162 k-points): from 17 s (bands at 60 k-points) to 2.0 min (bands at 723 k-points) on 16 vCPUs, summing to 26 min.", "BoltzTraP2, band interpolation and Boltzmann transport, 5 runs (15 atoms, 7 bands): from 8 s (60 irreducible k-points) to 52 s (2,892 irreducible k-points) on 4 vCPUs (AMD EPYC), summing to 85 s.", "BoltzTraP2, band interpolation and Boltzmann transport (15 atoms, 7 bands, 7,526 irreducible k-points): 2.4 min on 32 vCPUs (Intel Xeon).", "Together these used 8.3 vCPU-hours."]}}